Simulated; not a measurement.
{"formula": "BaSr4In", "space_group": "P4/mmm", "property": "electric field gradients and quadrupole couplings", "method": {"name": "r²SCAN", "program": "dft", "known_error": "These runs use the DFT code's usual PAW data, as the ground state did."}, "notes": ["The gradients are for atoms at rest. Vzz is the tensor's principal value of largest size. A coupling is the size of eQVzz/h, for the isotope's tabulated quadrupole moment Q (Stone, IAEA, INDC(NDS)-0833, 2021). A site's number counts its element's sites in the structure's order.", "Spin–orbit coupling is left out, which can move the gradients at and beside In. In our tests it moved some heavy elements' by next to nothing, and Bi's in Bi₂Se₃ by over half.", "The gradients are those of the magnetic state, whose order, uneven filling of the orbitals or slight distortion can give a site a gradient or an asymmetry that the structure's symmetry forbids. Where it makes a site's atoms differ, the largest is given. An NQR line leaves out the hyperfine field of that order, which would split it."], "caution": "Some of these results are doubtful; see the notes after them.", "structure": {"cell": {"a": 4.104, "c": 17.857}, "sites": [["Ba", "1a", 0, 0, 0], ["Sr", "2g", 0, 0, 0.3885], ["Sr", "2h", 0.5, 0.5, 0.1982], ["In", "1d", 0.5, 0.5, 0.5]], "relaxed_in": "r²SCAN", "starting_structure": "a calculated one from the Alexandria database"}, "values": {"sites": {"Ba": {"Vzz_1e21_V_per_m2": -7.56, "asymmetry": 0.0, "isotope": "137Ba", "quadrupole_coupling_size_MHz": 43.1, "highest_NQR_line_MHz": 21.6}, "Sr1": {"Vzz_1e21_V_per_m2": -0.49, "asymmetry": 0.0, "isotope": "87Sr", "quadrupole_coupling_size_MHz": 3.61, "highest_NQR_line_MHz": 0.601}, "Sr2": {"Vzz_1e21_V_per_m2": -1.98, "asymmetry": 0.0, "isotope": "87Sr", "quadrupole_coupling_size_MHz": 14.6, "highest_NQR_line_MHz": 2.44}, "In": {"Vzz_1e21_V_per_m2": -6.2, "asymmetry": 0.0, "Vzz_axis": "along c", "isotope": "115In", "quadrupole_coupling_size_MHz": 116, "highest_NQR_line_MHz": 19.3}}}, "ground_state": {"method": "r²SCAN", "program": "dft", "energy_above_hull_meV_per_atom": null, "magnetic_order": "antiferromagnetic"}, "notes_on_the_results": {"notes": ["At In, a coarser mesh of k-points changes the gradient by 8%.", "At Ba, Sr1 and Sr2, a coarser mesh of k-points may change the gradient by up to a quarter, or by 0.04 × 10²¹ V/m² where it is small.", "The remaining notes are on the crystal's structure and ground state.", "DFT often gives a metal weak moments that the real one lacks, so this one's may not be real.", "We don't give the energy above the hull, which is in doubt."]}, "run_times": {"this_property": ["r²SCAN single point with electric field gradients (12 atoms, 324 k-points, spin-polarised): 5.2 min on 4 vCPUs (Intel Xeon).", "r²SCAN single point with electric field gradients on a coarser k-mesh as a check (12 atoms, 144 k-points, spin-polarised): 2.5 min on 4 vCPUs (Intel Xeon).", "Together these used 31 vCPU-minutes."]}}